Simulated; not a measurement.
{"material": "amorphous Ta₀.₇La₀.₃O₁.₆N₀.₄ on GaN", "family": "amorphous insulators on GaN and silicon carbide", "design": {"channel": "GaN", "host": "Ta", "guest": "La", "share": 0.3, "nitrogen": 0.2}, "what": "one cell of amorphous Ta₀.₇La₀.₃O₁.₆N₀.₄", "formula": "La10Ta23N13O53", "method": "Quenched from the melt with the learned potential PET-MAD, which also gave the vibrations, and relaxed with its cell in r²SCAN (our DFT code). The gap with vibrations is from one snapshot, so its difference from the gap at rest is noisy. A gap is at Γ. It passes over one filled level for every 20 anions, and up to as many empty ones that are spread over fewer than ten atoms. The optical permittivity is from r²SCAN in VASP.", "check_against_measurements": {"summary": "Barriers for holes were compared with 18 photoemission values from three groups, mostly of simple oxides on GaN. A change of insulator within one group's values was 0.63 eV off, against 1.03 eV for predicting no change, but among the metal oxides alone it was hardly better than predicting no change. Barriers for electrons failed the same check (1.6 eV off, no better than no change), and oxynitrides, the interface's own dipole and the other properties are unchecked.", "properties": {"barrier for holes": {"bar": "missed, with an error in a change of 0.63 eV, where 0.5 was allowed and predicting no change gives 1.03", "least_change_taken_as_resolved": "0.65 eV"}}, "failed": {"barrier for electrons": "an error in a change of 1.63 eV, against a bar of 0.50 and 1.60 for predicting no change"}}, "known_limit": "Against 12 measured cases on GaN and SiC, ten of this method's conduction edges were within about 0.8 eV, as often high as low. MgO's was about 3 eV too low, and that of an oxide of Al and Ti 1.5 eV too high. So a change in the barrier for electrons between insulators was no better than predicting none.", "caveats": ["By our own rule, a cell is partly crystallised if its cations' strongest Bragg peak is over half a perfect crystal's. Glassy ones have 0.15 to 0.4 of it, and some lie between.", "The hybrid's gaps of these glasses can miss those of real films by about 2 eV either way. Silica's is 9.9 eV against a measured 8.9 (Afanas'ev and Stesmans, 2000), and MgO's barriers on GaN are 2.3 eV for holes and 0.1 for electrons, against a measured 1.2 and 2.8 (Supardan and colleagues, 2019)."], "quench_ps": 13.8, "partly_crystallised": false, "density_g_cm3": 7.223, "optical_permittivity_zz": 4.554, "gap_ev": {"r2scan": 3.202, "hse06": 4.038, "dielectric_dependent_pbe0": 4.55, "dielectric_dependent_pbe0_with_vibrations": 4.342}, "cations": {"La": {"anions_around": 7.2, "median_bond_angstrom": 2.541}, "Ta": {"anions_around": 5.391, "median_bond_angstrom": 1.97}}, "largest_force_left_ev_angstrom": 0.054, "structure_from_learned_potential": {"lattice_angstrom": [[11.432, 0.0, 0.0], [0.0, 11.432, 0.0], [0.0, 0.0, 11.432]], "sites_fractional": [["La", 0.1039, 0.0431, 0.3349], ["La", 0.9716, 0.3678, 0.7677], ["La", 0.8105, 0.9766, 0.5523], ["Ta", 0.8076, 0.6845, 0.7165], ["Ta", 0.0118, 0.7543, 0.1396], ["O", 0.8563, 0.9676, 0.8469], ["O", 0.5465, 0.0798, 0.2671], ["Ta", 0.337, 0.8092, 0.0525], ["O", 0.3476, 0.5063, 0.7916], ["O", 0.9119, 0.3791, 0.5732], ["O", 0.1598, 0.7946, 0.0123], ["N", 0.9588, 0.7565, 0.7384], ["O", 0.6324, 0.3978, 0.5352], ["La", 0.2711, 0.2678, 0.544], ["O", 0.0847, 0.393, 0.9433], ["O", 0.4916, 0.8585, 0.0082], ["O", 0.6966, 0.7649, 0.413], ["O", 0.6501, 0.0903, 0.6508], ["Ta", 0.438, 0.0355, 0.3781], ["N", 0.3018, 0.9786, 0.0683], ["O", 0.8926, 0.03, 0.3677], ["O", 0.146, 0.6092, 0.8268], ["La", 0.8231, 0.0962, 0.1975], ["O", 0.88, 0.1472, 0.6862], ["Ta", 0.1309, 0.4869, 0.2526], ["N", 0.765, 0.5256, 0.3467], ["Ta", 0.5252, 0.7355, 0.475], ["Ta", 0.1542, 0.0299, 0.0154], ["O", 0.7665, 0.3611, 0.8613], ["O", 0.4513, 0.9434, 0.7291], ["O", 0.151, 0.407, 0.6667], ["O", 0.8794, 0.5557, 0.8296], ["O", 0.7116, 0.9859, 0.0287], ["O", 0.8008, 0.5134, 0.0769], ["N", 0.0477, 0.0937, 0.1298], ["Ta", 0.5753, 0.3397, 0.0821], ["Ta", 0.0881, 0.7662, 0.8474], ["O", 0.4144, 0.102, 0.5307], ["O", 0.0861, 0.5943, 0.1273], ["N", 0.161, 0.8785, 0.4639], ["Ta", 0.2451, 0.788, 0.348], ["O", 0.8969, 0.8885, 0.1244], ["O", 0.5354, 0.1276, 0.8552], ["O", 0.6623, 0.2104, 0.0414], ["Ta", 0.9524, 0.3211, 0.432], ["Ta", 0.8172, 0.8715, 0.9711], ["Ta", 0.4946, 0.0966, 0.6942], ["O", 0.7199, 0.8167, 0.6797], ["Ta", 0.0737, 0.8074, 0.5852], ["O", 0.9159, 0.6974, 0.2629], ["N", 0.5264, 0.5889, 0.3798], ["Ta", 0.7454, 0.5109, 0.9163], ["O", 0.345, 0.4983, 0.561], ["O", 0.4285, 0.2588, 0.6864], ["O", 0.1295, 0.171, 0.7001], ["O", 0.522, 0.6785, 0.6244], ["O", 0.7255, 0.7457, 0.918], ["Ta", 0.2287, 0.5439, 0.6778], ["Ta", 0.6025, 0.4395, 0.3829], ["O", 0.1809, 0.8233, 0.7248], ["N", 0.1615, 0.3345, 0.1666], ["N", 0.4394, 0.3745, 0.3678], ["O", 0.8187, 0.6118, 0.5713], ["O", 0.0023, 0.9633, 0.6332], ["O", 0.1361, 0.6472, 0.5847], ["La", 0.7426, 0.1458, 0.8514], ["Ta", 0.331, 0.3159, 0.2424], ["Ta", 0.0148, 0.0796, 0.758], ["O", 0.1125, 0.8448, 0.2309], ["O", 0.3577, 0.69, 0.937], ["N", 0.9784, 0.4431, 0.317], ["O", 0.8255, 0.2695, 0.3406], ["O", 0.662, 0.5853, 0.7845], ["N", 0.6536, 0.3693, 0.2253], ["N", 0.3158, 0.4957, 0.2123], ["O", 0.9325, 0.7876, 0.489], ["O", 0.9538, 0.7496, 0.9743], ["O", 0.0747, 0.2144, 0.4478], ["Ta", 0.8272, 0.6726, 0.408], ["La", 0.52, 0.4456, 0.6925], ["La", 0.4972, 0.0573, 0.0502], ["Ta", 0.8198, 0.4233, 0.2206], ["N", 0.3617, 0.7153, 0.4428], ["O", 0.3236, 0.9415, 0.3112], ["O", 0.2148, 0.4094, 0.3926], ["O", 0.0824, 0.9606, 0.8759], ["N", 0.4231, 0.278, 0.1061], ["O", 0.3376, 0.7427, 0.1977], ["Ta", 0.0568, 0.2656, 0.0488], ["La", 0.261, 0.5092, 0.9838], ["O", 0.1811, 0.6273, 0.3455], ["La", 0.5274, 0.7743, 0.8157], ["O", 0.3049, 0.1699, 0.3332], ["Ta", 0.353, 0.5387, 0.3791], ["O", 0.5796, 0.4623, 0.9686], ["O", 0.5186, 0.9059, 0.4477], ["O", 0.9653, 0.1875, 0.8943], ["O", 0.9043, 0.2966, 0.1207], ["O", 0.1905, 0.1781, 0.9651]]}, "structure_after_r2scan": {"lattice_angstrom": [[11.664, 0.127, 0.183], [0.127, 11.568, 0.311], [0.183, 0.311, 11.224]], "sites_fractional": [["La", 0.1048, 0.0444, 0.3383], ["La", 0.9831, 0.3696, 0.7872], ["La", 0.8087, 0.9766, 0.5445], ["Ta", 0.8074, 0.6851, 0.7191], ["Ta", 0.0122, 0.7567, 0.1364], ["O", 0.8538, 0.9692, 0.8184], ["O", 0.5396, 0.0735, 0.2666], ["Ta", 0.3335, 0.8225, 0.0271], ["O", 0.3367, 0.5021, 0.8077], ["O", 0.9244, 0.3825, 0.5927], ["O", 0.1617, 0.7672, 0.002], ["N", 0.955, 0.7549, 0.7349], ["O", 0.6253, 0.3886, 0.5545], ["La", 0.2691, 0.2595, 0.5557], ["O", 0.0777, 0.4092, 0.9664], ["O", 0.4902, 0.8646, 0.0078], ["O", 0.6908, 0.7557, 0.4083], ["O", 0.6501, 0.0894, 0.6479], ["Ta", 0.4314, 0.0314, 0.3802], ["N", 0.2873, 0.9872, 0.0283], ["O", 0.8976, 0.0306, 0.356], ["O", 0.1393, 0.6119, 0.8253], ["La", 0.837, 0.0943, 0.1792], ["O", 0.8809, 0.1428, 0.6489], ["Ta", 0.1323, 0.4856, 0.2788], ["N", 0.7614, 0.521, 0.355], ["Ta", 0.5242, 0.7294, 0.4728], ["Ta", 0.1443, 0.0541, 0.9887], ["O", 0.7742, 0.3549, 0.8607], ["O", 0.449, 0.9607, 0.7499], ["O", 0.1583, 0.4017, 0.6804], ["O", 0.8776, 0.554, 0.8334], ["O", 0.7152, 0.9875, 0.0122], ["O", 0.7951, 0.4991, 0.0809], ["N", 0.0552, 0.1016, 0.1262], ["Ta", 0.5847, 0.3298, 0.0952], ["Ta", 0.0847, 0.7696, 0.8406], ["O", 0.42, 0.0991, 0.5351], ["O", 0.0857, 0.5954, 0.1481], ["N", 0.1593, 0.8679, 0.4499], ["Ta", 0.2478, 0.7878, 0.3326], ["O", 0.904, 0.8985, 0.1088], ["O", 0.5432, 0.1421, 0.8564], ["O", 0.6695, 0.2035, 0.0492], ["Ta", 0.9482, 0.3135, 0.4527], ["Ta", 0.8227, 0.8769, 0.9561], ["Ta", 0.4973, 0.1061, 0.6961], ["O", 0.7172, 0.8135, 0.6672], ["Ta", 0.0644, 0.7984, 0.5734], ["O", 0.9075, 0.7, 0.2579], ["N", 0.5299, 0.5793, 0.3903], ["Ta", 0.7456, 0.4986, 0.9181], ["O", 0.3478, 0.5059, 0.5704], ["O", 0.4247, 0.2622, 0.688], ["O", 0.1318, 0.1555, 0.6903], ["O", 0.5106, 0.6794, 0.6303], ["O", 0.7325, 0.7588, 0.9059], ["Ta", 0.2262, 0.5401, 0.6847], ["Ta", 0.6, 0.4285, 0.3972], ["O", 0.1715, 0.8252, 0.7103], ["N", 0.1719, 0.3362, 0.1912], ["N", 0.4411, 0.3703, 0.3807], ["O", 0.8168, 0.6086, 0.5768], ["O", 0.0021, 0.959, 0.6098], ["O", 0.1323, 0.6425, 0.5869], ["La", 0.7448, 0.1501, 0.8355], ["Ta", 0.342, 0.3178, 0.2526], ["Ta", 0.0054, 0.0729, 0.7346], ["O", 0.1114, 0.8435, 0.22], ["O", 0.3646, 0.7121, 0.9096], ["N", 0.9795, 0.4362, 0.3289], ["O", 0.8227, 0.272, 0.3638], ["O", 0.6636, 0.5884, 0.7931], ["N", 0.659, 0.3611, 0.2386], ["N", 0.3199, 0.4945, 0.2189], ["O", 0.9284, 0.7801, 0.4808], ["O", 0.953, 0.7507, 0.9728], ["O", 0.0733, 0.2112, 0.4504], ["Ta", 0.822, 0.6659, 0.4082], ["La", 0.5099, 0.4527, 0.7105], ["La", 0.4996, 0.0579, 0.0485], ["Ta", 0.8199, 0.4178, 0.2359], ["N", 0.3686, 0.7157, 0.4237], ["O", 0.3264, 0.9424, 0.3009], ["O", 0.2176, 0.4158, 0.4151], ["O", 0.0738, 0.9592, 0.8705], ["N", 0.4343, 0.2721, 0.1196], ["O", 0.3273, 0.7464, 0.1741], ["Ta", 0.0736, 0.2804, 0.0781], ["La", 0.2469, 0.5441, 0.9975], ["O", 0.1909, 0.627, 0.3508], ["La", 0.5388, 0.7868, 0.8098], ["O", 0.3057, 0.1684, 0.3436], ["Ta", 0.3574, 0.5392, 0.3842], ["O", 0.5835, 0.4481, 0.9701], ["O", 0.51, 0.8984, 0.4515], ["O", 0.9563, 0.171, 0.8696], ["O", 0.9155, 0.2961, 0.1367], ["O", 0.1796, 0.2074, 0.9537]]}, "run_times": ["r²SCAN and HSE06 on the channel's crystal in our DFT code (4 atoms): 11 s on 16 vCPUs (Intel Xeon).", "melt, quench and vibrations of the glass with PET-MAD, 6 runs (99 atoms): 1,516 to 1,708 s each on 4 vCPUs (AMD EPYC).", "r²SCAN relaxation of the glass in our DFT code, 6 runs (99 atoms): 224 to 492 s each on 16 vCPUs (AMD EPYC, Intel Xeon).", "levels of the glass in our DFT code, once with HSE06 and twice with dielectric-dependent PBE0, 6 runs (99 atoms): 242 to 679 s each on 16 vCPUs (AMD EPYC, Intel Xeon).", "melt and quench of the insulator on the channel with PET-MAD, 10 runs (275 atoms): 923 to 1,655 s each on 16 vCPUs (AMD EPYC, Intel Xeon).", "r²SCAN relaxation of the stack in our DFT code, 10 runs (365 atoms): 432 to 1,088 s each on 16 vCPUs (Intel Xeon)."]}